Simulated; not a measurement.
{"formula": "Mg6Au10Zn", "space_group": "P-31m", "property": "plasma frequency and Fermi velocity", "method": {"name": "r²SCAN", "program": "The DFT code and BoltzTraP2 26.3.1", "known_error": "In our tests on 28 metals, its plasma frequencies missed the measured ones by 13% in the median and were mostly too high, most of all in the magnets Fe and FeSn, at 1.7 and 2.6 times the measured."}, "notes": ["BoltzTraP2 interpolated the bands from 1524 irreducible k-points. The sums over the Fermi surface are at 300 K, without spin–orbit coupling. The plasma frequency is Drude's, unscreened. All electrons are taken to have one mean free path λ, which isn't calculated. Correlations that make electrons heavier are left out."], "structure": {"cell": {"a": 7.967, "c": 5.473}, "sites": [["Mg", "6k", 0.3734, 0, 0.2141], ["Au", "2c", "1/3", "2/3", 0], ["Au", "2d", "1/3", "2/3", 0.5], ["Au", "6k", 0.2747, 0, 0.6995], ["Zn", "1a", 0, 0, 0]], "relaxed_in": "r²SCAN", "starting_structure": "a calculated one from the Alexandria database"}, "values": {"plasma_frequency_eV": 6.08, "rms_fermi_velocity_1e5_m_per_s": 9.02, "resistivity_times_mean_free_path_1e-16_ohm_m2": 13.1, "lowest_plasma_frequency_eV": 5.99, "highest_plasma_frequency_eV": 6.26, "resistivity_times_mean_free_path_along_best_axis_1e-16_ohm_m2": 11.9, "resistivity_times_mean_free_path_along_worst_axis_1e-16_ohm_m2": 13.8}, "ground_state": {"method": "r²SCAN", "program": "dft", "energy_above_hull_meV_per_atom": 75, "magnetic_order": "none"}, "notes_on_the_results": {"notes": ["The plasma frequency is 5.99 eV in the ab plane and 6.26 along c, with a root mean square of 6.08. On their own k-mesh, these sums have 0.31 states per eV and atom at the Fermi level.", "The resistivity times λ is 13.8 × 10⁻¹⁶ Ω m² in the ab plane and 11.9 along c, with a harmonic mean of 13.1."]}, "run_times": {"this_property": ["r²SCAN single point with band energies, 10 runs (17 atoms, 175 k-points): from 22 s (bands at 95 k-points) to 1.8 min (bands at 320 k-points) on 16 vCPUs, summing to 8.9 min.", "BoltzTraP2, band interpolation and Boltzmann transport, 5 runs (17 atoms, 6 bands): from 9 s (256 irreducible k-points) to 24 s (1,524 irreducible k-points) on 4 vCPUs (AMD EPYC), summing to 69 s.", "Together these used 2.4 vCPU-hours."]}}